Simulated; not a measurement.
{"series": "The ions of RhMe₃₋ₙClₙ, in the gas", "what_changes": "the number of Me ligands that Cl replaces, n", "about": "These values are gathered from the members' own records, and the series may have further members that aren't given here. A pair of members is compared in the methods that have both. The methods disagree on it if two put it in opposite orders, each by more than any stated margin, and it's otherwise too close to tell if one is within that margin. Signs are counted likewise. A percentage is null where the mean size is within the margin. Agreement between methods doesn't show that they're right.", "quantities": [{"quantity": "the vertical ionisation energy, in eV", "methods_and_checks": ["Single points in PySCF, in a triple-zeta basis with diffuse functions (quadruple zeta for CCSD(T)), on ωB97X-D3(BJ) structures, with a shared spin–orbit shift and, unless the value is vertical, zero-point energy. A member may never have been made. The check that follows covers only the members that are marked as within it. On 24 measured vertical ionisation energies of transition metals' compounds (d⁰ and d¹⁰ halides and oxides, metallocenes and two carbonyls), ωB97M-V is off by a mean of 0.22 eV (2.3%), which passes the limit of 5% that was set beforehand, as do its trends."], "members": [{"member": "RhMe3", "ωB97M-V": 8.01, "PBE0-D3(BJ)": 7.89, "r²SCAN-D4": 7.84, "B2GP-PLYP-D3(BJ)": 8.03, "CCSD(T)": 8.05}, {"member": "RhMeCl2", "note": "The methods disagree on the spin of RhMeCl2: the singlet is lower in B2GP-PLYP-D3(BJ), by up to 0.07 eV. The relaxed RhMeCl2 is taken as the triplet in every method.", "ωB97M-V": 9.77, "PBE0-D3(BJ)": 9.47, "r²SCAN-D4": 9.25, "B2GP-PLYP-D3(BJ)": 9.47, "CCSD(T)": 9.63}, {"member": "RhCl3", "note": "The methods disagree on the spin of RhCl3: the triplet is lower in PBE0-D3(BJ) and r²SCAN-D4, by up to 0.24 eV. The relaxed RhCl3 is taken as the singlet in every method. The methods disagree on the spin of RhCl3: the quintet is lower in r²SCAN-D4, by up to 0.02 eV. The relaxed RhCl3 is taken as the singlet in every method. Its own record has more doubts.", "ωB97M-V": 10.26, "PBE0-D3(BJ)": 9.96, "r²SCAN-D4": 9.66, "B2GP-PLYP-D3(BJ)": 10.32, "CCSD(T)": 10.03}], "agreement": {"margin": 0.05, "all methods": {"on_each_member's_sign": {"agree": 3, "disagree": 0}, "on_each_pair's_order": {"agree": 3, "disagree": 0}}, "PBE0-D3(BJ) against ωB97M-V": {"on_each_member's_sign": {"agree": 3, "disagree": 0}, "on_each_pair's_order": {"agree": 3, "disagree": 0}, "mean_difference": -0.24, "mean_absolute_difference_as_percent_of_the_mean_size": 2.6, "mean_absolute_difference_in_changes_between_members_as_percent_of_their_mean_size": 8.0}, "r²SCAN-D4 against ωB97M-V": {"on_each_member's_sign": {"agree": 3, "disagree": 0}, "on_each_pair's_order": {"agree": 3, "disagree": 0}, "mean_difference": -0.43, "mean_absolute_difference_as_percent_of_the_mean_size": 4.6, "mean_absolute_difference_in_changes_between_members_as_percent_of_their_mean_size": 19.1}, "B2GP-PLYP-D3(BJ) against ωB97M-V": {"on_each_member's_sign": {"agree": 3, "disagree": 0}, "on_each_pair's_order": {"agree": 3, "disagree": 0}, "mean_difference": -0.0733, "mean_absolute_difference_as_percent_of_the_mean_size": 1.4, "mean_absolute_difference_in_changes_between_members_as_percent_of_their_mean_size": 16.0}, "CCSD(T) against ωB97M-V": {"on_each_member's_sign": {"agree": 3, "disagree": 0}, "on_each_pair's_order": {"agree": 3, "disagree": 0}, "mean_difference": -0.11, "mean_absolute_difference_as_percent_of_the_mean_size": 1.5, "mean_absolute_difference_in_changes_between_members_as_percent_of_their_mean_size": 12.0}}}, {"quantity": "the adiabatic ionisation energy, in eV", "methods_and_checks": ["Single points in PySCF, in a triple-zeta basis with diffuse functions (quadruple zeta for CCSD(T)), on ωB97X-D3(BJ) structures, with a shared spin–orbit shift and, unless the value is vertical, zero-point energy. A member may never have been made. Each ion has the lowest form that any start reached. Other isomers weren't searched for, and may lie lower. The check that follows covers only the members that are marked as within it. On 23 measured adiabatic ionisation energies of transition metals' compounds (small oxides, carbonyls, Cp compounds and three monofluorides), ωB97M-V is off by a mean of 0.22 eV (2.9%), which passes the limit of 5% that was set beforehand, as do its trends."], "members": [{"member": "RhMe3", "ωB97M-V": 7.9, "PBE0-D3(BJ)": 7.73, "r²SCAN-D4": 7.63, "B2GP-PLYP-D3(BJ)": 7.86, "CCSD(T)": 7.89}, {"member": "RhMeCl2", "note": "The methods disagree on the spin of RhMeCl2: the singlet is lower in B2GP-PLYP-D3(BJ), by up to 0.07 eV. The relaxed RhMeCl2 is taken as the triplet in every method. The methods disagree on the spin of RhMeCl2⁺: the quartet is lower in PBE0-D3(BJ) and r²SCAN-D4, by up to 0.15 eV. The relaxed RhMeCl2⁺ is taken as the doublet in every method.", "ωB97M-V": 9.52, "PBE0-D3(BJ)": 9.4, "r²SCAN-D4": 9.28, "B2GP-PLYP-D3(BJ)": 9.24, "CCSD(T)": 9.45}, {"member": "RhCl3", "note": "The methods disagree on the spin of RhCl3: the triplet is lower in PBE0-D3(BJ) and r²SCAN-D4, by up to 0.24 eV. The relaxed RhCl3 is taken as the singlet in every method. The methods disagree on the spin of RhCl3: the quintet is lower in r²SCAN-D4, by up to 0.02 eV. The relaxed RhCl3 is taken as the singlet in every method. Its own record has more doubts.", "ωB97M-V": 10.31, "PBE0-D3(BJ)": 9.81, "r²SCAN-D4": 9.42, "B2GP-PLYP-D3(BJ)": 9.77, "CCSD(T)": 10.01}], "agreement": {"margin": 0.05, "all methods": {"on_each_member's_sign": {"agree": 3, "disagree": 0}, "on_each_pair's_order": {"agree": 3, "disagree": 0}}, "PBE0-D3(BJ) against ωB97M-V": {"on_each_member's_sign": {"agree": 3, "disagree": 0}, "on_each_pair's_order": {"agree": 3, "disagree": 0}, "mean_difference": -0.263, "mean_absolute_difference_as_percent_of_the_mean_size": 2.8, "mean_absolute_difference_in_changes_between_members_as_percent_of_their_mean_size": 15.8}, "r²SCAN-D4 against ωB97M-V": {"on_each_member's_sign": {"agree": 3, "disagree": 0}, "on_each_pair's_order": {"agree": 3, "disagree": 0}, "mean_difference": -0.467, "mean_absolute_difference_as_percent_of_the_mean_size": 5.0, "mean_absolute_difference_in_changes_between_members_as_percent_of_their_mean_size": 27.0}, "B2GP-PLYP-D3(BJ) against ωB97M-V": {"on_each_member's_sign": {"agree": 3, "disagree": 0}, "on_each_pair's_order": {"agree": 3, "disagree": 0}, "mean_difference": -0.287, "mean_absolute_difference_as_percent_of_the_mean_size": 3.1, "mean_absolute_difference_in_changes_between_members_as_percent_of_their_mean_size": 20.7}, "CCSD(T) against ωB97M-V": {"on_each_member's_sign": {"agree": 3, "disagree": 0}, "on_each_pair's_order": {"agree": 3, "disagree": 0}, "mean_difference": -0.127, "mean_absolute_difference_as_percent_of_the_mean_size": 1.4, "mean_absolute_difference_in_changes_between_members_as_percent_of_their_mean_size": 12.0}}}, {"quantity": "the adiabatic electron affinity, in eV", "methods_and_checks": ["Single points in PySCF, in a triple-zeta basis with diffuse functions (quadruple zeta for CCSD(T)), on ωB97X-D3(BJ) structures, with a shared spin–orbit shift and, unless the value is vertical, zero-point energy. A member may never have been made. Each ion has the lowest form that any start reached. Other isomers weren't searched for, and may lie lower. The check that follows covers only the members that are marked as within it. On 36 measured adiabatic electron affinities of transition metals' compounds (mostly oxides and carbonyls, with only two halides), ωB97M-V is off by a mean of 0.20 eV (9.8%), which passes the limit of 12% that was set beforehand, as do its trends."], "members": [{"member": "RhMe3", "ωB97M-V": 0.48, "PBE0-D3(BJ)": 0.35, "r²SCAN-D4": 0.33, "B2GP-PLYP-D3(BJ)": 0.22, "CCSD(T)": 0.42}, {"member": "RhMeCl2", "note": "The methods disagree on the spin of RhMeCl2: the singlet is lower in B2GP-PLYP-D3(BJ), by up to 0.07 eV. The relaxed RhMeCl2 is taken as the triplet in every method.", "ωB97M-V": 3.41, "PBE0-D3(BJ)": 3.15, "r²SCAN-D4": 2.99, "B2GP-PLYP-D3(BJ)": 3.38, "CCSD(T)": 3.33}, {"member": "RhCl3", "note": "The methods disagree on the spin of RhCl3: the triplet is lower in PBE0-D3(BJ) and r²SCAN-D4, by up to 0.24 eV. The relaxed RhCl3 is taken as the singlet in every method. The methods disagree on the spin of RhCl3: the quintet is lower in r²SCAN-D4, by up to 0.02 eV. The relaxed RhCl3 is taken as the singlet in every method. Its own record has more doubts.", "ωB97M-V": 4.24, "PBE0-D3(BJ)": 4.12, "r²SCAN-D4": 3.94, "B2GP-PLYP-D3(BJ)": 3.95, "CCSD(T)": 4.14}], "agreement": {"margin": 0.05, "all methods": {"on_each_member's_sign": {"agree": 3, "disagree": 0}, "on_each_pair's_order": {"agree": 3, "disagree": 0}}, "PBE0-D3(BJ) against ωB97M-V": {"on_each_member's_sign": {"agree": 3, "disagree": 0}, "on_each_pair's_order": {"agree": 3, "disagree": 0}, "mean_difference": -0.17, "mean_absolute_difference_as_percent_of_the_mean_size": 6.3, "mean_absolute_difference_in_changes_between_members_as_percent_of_their_mean_size": 3.7}, "r²SCAN-D4 against ωB97M-V": {"on_each_member's_sign": {"agree": 3, "disagree": 0}, "on_each_pair's_order": {"agree": 3, "disagree": 0}, "mean_difference": -0.29, "mean_absolute_difference_as_percent_of_the_mean_size": 10.7, "mean_absolute_difference_in_changes_between_members_as_percent_of_their_mean_size": 7.2}, "B2GP-PLYP-D3(BJ) against ωB97M-V": {"on_each_member's_sign": {"agree": 3, "disagree": 0}, "on_each_pair's_order": {"agree": 3, "disagree": 0}, "mean_difference": -0.193, "mean_absolute_difference_as_percent_of_the_mean_size": 7.1, "mean_absolute_difference_in_changes_between_members_as_percent_of_their_mean_size": 6.9}, "CCSD(T) against ωB97M-V": {"on_each_member's_sign": {"agree": 3, "disagree": 0}, "on_each_pair's_order": {"agree": 3, "disagree": 0}, "mean_difference": -0.08, "mean_absolute_difference_as_percent_of_the_mean_size": 3.0, "mean_absolute_difference_in_changes_between_members_as_percent_of_their_mean_size": 1.1}}}, {"quantity": "the peak of the total cross section for ionisation by electrons, in Å²", "methods_and_checks": ["The binary-encounter-Bethe (BEB) model, on PySCF's Hartree–Fock orbitals with its threshold moved to DFT's ionisation energy, or on G₀W₀'s levels from ωB97X-D3(BJ). Both have core potentials beyond Ne. On 1 measured peak cross section of a transition metal's compound, BEB on Hartree–Fock's levels is off by 0.30 Å² (2.0%), but that is too few to judge."], "members": [{"member": "RhMe3", "BEB on Hartree–Fock's levels": 15.6, "BEB on G₀W₀'s levels": 18.1}, {"member": "RhMeCl2", "note": "The methods disagree on the spin of RhMeCl2: the singlet is lower in B2GP-PLYP-D3(BJ), by up to 0.07 eV. The relaxed RhMeCl2 is taken as the triplet in every method.", "BEB on Hartree–Fock's levels": 13.3, "BEB on G₀W₀'s levels": 15.8}, {"member": "RhCl3", "note": "The methods disagree on the spin of RhCl3: the triplet is lower in PBE0-D3(BJ) and r²SCAN-D4, by up to 0.24 eV. The relaxed RhCl3 is taken as the singlet in every method. The methods disagree on the spin of RhCl3: the quintet is lower in r²SCAN-D4, by up to 0.02 eV. The relaxed RhCl3 is taken as the singlet in every method.", "BEB on Hartree–Fock's levels": 13.8, "BEB on G₀W₀'s levels": 15.8}], "agreement": {"BEB on G₀W₀'s levels against BEB on Hartree–Fock's levels": {"on_each_member's_sign": {"agree": 3, "disagree": 0}, "on_each_pair's_order": {"agree": 2, "disagree": 0, "too_close_to_tell": 1}, "mean_difference": 2.33, "mean_absolute_difference_as_percent_of_the_mean_size": 16.4, "mean_absolute_difference_in_changes_between_members_as_percent_of_their_mean_size": 21.7}}}, {"quantity": "the mean static electronic polarisability, in Å³", "methods_and_checks": ["ωB97M-V without its VV10 term, in PySCF, with all electrons in x2c-TZVPPall and diffuse functions. The polarisability is the electronic part alone, from the dipole in small static fields. The check that follows covers only the members that are marked as within it. On 16 measured polarisabilities (of hydrides, halides, three metallocenes and OsO4), ωB97M-V is off by a mean of 0.31 Å³ (3.6%), which passes the limit of 6% that was set beforehand, as do its trends."], "members": [{"member": "RhMe3", "ωB97M-V": 12.3}, {"member": "RhMeCl2", "note": "The methods disagree on the spin of RhMeCl2: the singlet is lower in B2GP-PLYP-D3(BJ), by up to 0.07 eV. The relaxed RhMeCl2 is taken as the triplet in every method.", "ωB97M-V": 12.5}, {"member": "RhCl3", "note": "The methods disagree on the spin of RhCl3: the triplet is lower in PBE0-D3(BJ) and r²SCAN-D4, by up to 0.24 eV. The relaxed RhCl3 is taken as the singlet in every method. The methods disagree on the spin of RhCl3: the quintet is lower in r²SCAN-D4, by up to 0.02 eV. The relaxed RhCl3 is taken as the singlet in every method.", "ωB97M-V": 12.4}]}]}